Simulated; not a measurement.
{"formula": "Rb2AgPu3O12", "space_group": "R-3m", "property": "orbital make-up of the electronic states", "method": {"name": "r²SCAN+U (U = 1 eV on Pu), with Löwdin's projections of the states", "program": "dft", "known_error": "We haven't tested it with a U on an f shell, and without a U another choice of orbitals often changes a share by 10 to 60% of itself, and typically moves a centre by 0.1 eV, or by 0.3 for an early metal's d and 0.7 for a metal's p."}, "notes": ["The DFT code projects the states on free atoms' orbitals, made orthogonal by Löwdin's method, and our own script averages over energy, so counts and shares are approximate.", "A shell's centre is the mean energy of the middle 80% of its filled states, over all its element's atoms, and its marks are the means around their 10% and 90% points. Its count includes its share of the bonds, so a formally empty shell has one too.", "What a shell has below the lowest energy that is counted, as in the 2s bands of N, O and F, is left out, so its count can be short.", "Energies are from the valence-band top, and states are counted down to −12 eV, or −17 for Rb 4p. A shell may have gaps between its marks, so its centre is a mean and needn't be a level. Weight in a distant band can pull a mark far out, and the centre too.", "The U lowers the filled states of the shell that it acts on and raises the empty ones, so these figures depend on its size.", "In reality the 5f states of Pu are much changed by spin–orbit coupling and by correlation, which are left out, so their figures are only a rough guide.", "The shares of the highest filled and the lowest empty state are means over any states that are degenerate with them. Those within 0.3 eV can differ, since a flatter band nearby can outweigh that state.", "The rest of the states lies in shells that aren't named, such as most elements' outer s, or in no orbital, as between the atoms. Most metals' empty p shells aren't projected on, so their neighbours' counts and shares take in part of that weight.", "The d shell of Pu is wide enough to take in part of the neighbours' states, so its weight in the filled states can be too high.", "These states are calculated without spin–orbit coupling, which would split Rb 4p.", "The remaining notes are on the crystal's structure and ground state.", "With spin–orbit coupling a gap in r²SCAN+U is usually too narrow, so it needn't be nearer the real one than the gap without.", "r²SCAN+U can choose the wrong magnetic order, or give one to a crystal that really has none."], "caution": "The crystal's structure or ground state is in some doubt; see the notes after the results.", "structure": {"cell": {"a": 7.987, "c": 16.934}, "sites": [["Rb", "6c", 0, 0, 0.3857], ["Ag", "3a", 0, 0, 0], ["Pu", "9d", 0.5, 0, 0.5], ["O", "18h", 0.1284, 0.8716, 0.1719], ["O", "18h", 0.1598, 0.8402, 0.9401]], "relaxed_in": "r²SCAN+U (U = 1 eV on Pu)", "starting_structure": "a calculated one from the Alexandria database"}, "values": {"filled_shells": {"Rb 4p": {"electrons_per_atom": 6.0, "centre_eV": -9.48, "lower_mark_eV": -9.6, "upper_mark_eV": -9.4}, "Ag 4d": {"electrons_per_atom": 9.8, "centre_eV": -1.17, "lower_mark_eV": -3.3, "upper_mark_eV": -0.1}, "Pu 6d": {"electrons_per_atom": 1.6, "centre_eV": -3.69, "lower_mark_eV": -4.5, "upper_mark_eV": -2.3}, "Pu 5f": {"electrons_per_atom": 4.8, "centre_eV": -2.12, "lower_mark_eV": -3.6, "upper_mark_eV": -0.8}, "O 2p": {"electrons_per_atom": 4.4, "centre_eV": -2.54, "lower_mark_eV": -4.2, "upper_mark_eV": -0.6}}, "shares_within_0.3_eV_of_the_valence_band_top_percent": {"O 2p": 42, "Ag 4d": 40, "Pu 5f": 12, "Pu 6d": 1, "the rest": 4}, "shares_within_0.3_eV_of_the_conduction_band_bottom_percent": {"Pu 5f": 88, "O 2p": 9, "the rest": 3}, "shares_of_the_highest_filled_state_percent": {"O 2p": 47, "Ag 4d": 42, "Pu 5f": 7, "Pu 6d": 1, "the rest": 4}, "shares_of_the_lowest_empty_state_percent": {"Pu 5f": 99, "the rest": 1}, "other_spins_edge_below_the_valence_band_top_eV": 0.01, "other_spins_edge_above_the_conduction_band_bottom_eV": 0.04, "top_and_bottom_have_opposite_spins": false}, "ground_state": {"method": "r²SCAN+U", "program": "dft", "energy_above_hull_meV_per_atom": 101, "magnetic_order": "ferrimagnetic", "kind_of_order_is_decided_in_this_method": false}, "notes_on_the_results": {"notes": ["The highest energy at which Rb 4p holds most of the states is −9.37 eV, and the next band begins 4.50 eV above that.", "The remaining notes are on the crystal's structure and ground state.", "The ground state's moments on plutonium are the spins alone, without the orbital moments that spin–orbit coupling brings. The real moments on plutonium, and their order, may be quite different, or they may vanish.", "The magnetic order is undecided, since the lowest states are too close to rank with confidence.", "The electrons with a U may settle in several states, and this is the lowest that a search found in this cell."]}, "run_times": {"this_property": ["r²SCAN+U single point with density of states (18 atoms, 4×4×4 k-mesh, 9×9×9 k-mesh for the density of states, spin-polarised): 1.8 min on 16 vCPUs (Intel Xeon)."]}}